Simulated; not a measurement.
{"formula": "PbLa2Br8", "space_group": "C2/m", "property": "effective masses", "method": {"name": "r²SCAN+rVV10 without spin–orbit coupling or phonons, as the bare bands' conductivity masses, averaged over each edge's carriers at 300 K", "program": "The DFT code and BoltzTraP2 26.3.1"}, "notes": ["A carrier's mass is the harmonic mean over directions.", "The distance to the next band is the least at one k-point, among the states within 0.1 eV of the edge.", "A density-of-states mass gives the effective density of states at 300 K, and can lie under the conductivity mass where a band isn't parabolic.", "Spin–orbit coupling on its heavy atoms can change the masses markedly.", "Values are capped at 50 mₑ. A heavier mass is only rough, and the interpolation's noise can make it far too light.", "Coordinates of k are in the reciprocal axes of the conventional cell.", "The remaining notes are on the crystal's structure and ground state.", "Without spin–orbit coupling, the gap in r²SCAN+rVV10 of a halide of Tl or Pb is typically about 10% too narrow.", "With spin–orbit coupling a gap in r²SCAN+rVV10 is usually too narrow, so it needn't be nearer the real one than the gap without."], "caution": "Some of these results are doubtful; see the notes after them.", "values": {"electron_mass_mₑ": 4.7, "electron_masses_by_direction_mₑ": {"at 33° from c": 3.7, "along b": 4.2, "at 13° from [101]": 8.0}, "electron_mass_within_layers_mₑ": 5.5, "electron_density_of_states_mass_mₑ": 3.2, "effective_density_of_conduction_states_at_300_K_per_cm3": 1.5e+20, "conduction_bottom_at": "Γ", "distance_to_the_next_conduction_band_eV": 0.0, "hole_mass_mₑ": 1.4, "hole_masses_by_direction_mₑ": {"at 16° from [101]": 0.67, "along b": 1.4, "at 34° from [10−1]": "over 50"}, "hole_mass_within_layers_mₑ": 0.91, "hole_density_of_states_mass_mₑ": 2.6, "effective_density_of_valence_states_at_300_K_per_cm3": 1e+20, "valence_top_at": "zone-boundary point k = (1, 0, 0)", "distance_to_the_next_valence_band_eV": 0.42}, "structure": {"cell": {"a": 21.67, "b": 4.293, "c": 7.744, "beta": 90.05}, "sites": [["Pb", "2a", 0, 0, 0], ["La", "4i", 0.3386, 0, 0.6699], ["Br", "4i", 0.1088, 0, 0.5462], ["Br", "4i", 0.1407, 0, 0.0411], ["Br", "4i", 0.2646, 0, 0.3137], ["Br", "4i", 0.481, 0, 0.7358]], "relaxed_in": "r²SCAN+rVV10", "starting_structure": "a calculated one from the Alexandria database"}, "ground_state": {"method": "r²SCAN+rVV10", "program": "dft", "energy_above_hull_meV_per_atom": 45, "magnetic_order": "none"}, "notes_on_the_results": {"notes": ["Holes, whose edge lies at the zone-boundary point k = (1, 0, 0): 0.67 mₑ at 16° from [101], 1.39 along b and 59 at 34° from [10−1], with a harmonic mean of 1.35. Within the layers the mass runs from 0.67 mₑ at 16° from [101] to 1.39 along b, with a harmonic mean of 0.91. Their density-of-states mass, with all bands and valleys, is 2.59 mₑ. At the edge's own wavevector, the next band lies 0.67 eV lower. Among the states within 0.1 eV of the edge, that vertical distance falls to about 0.42 eV."], "on_the_method": {"known_error": "We have no test on bands as narrow as its electrons', whose masses depend strongly on the functional, and whose real carriers often hop as small polarons."}}, "run_times": {"this_property": ["r²SCAN+rVV10 single point with band energies, 6 runs (11 atoms, 36 k-points): from 5 s (bands at 46 k-points) to 23 s (bands at 320 k-points) on 16 vCPUs, summing to 88 s.", "BoltzTraP2, band interpolation and Boltzmann transport (11 atoms, 17 bands, 596 irreducible k-points): 25 s on 4 vCPUs (AMD EPYC).", "Together these used 25 vCPU-minutes."]}}